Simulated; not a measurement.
{"formula": "Sr2LaAl2O7", "space_group": "I4/mmm", "property": "magnetic ordering temperature, exchange couplings and magnons", "method": {"name": "r²SCAN linear response, with a classical Monte Carlo", "program": "The DFT code and UppASD 6.0.2"}, "notes": ["These values belong to the calculated collinear order, which may well not be the real one, and another order would have others.", "The spins are turned slightly, with all the electrons free to relax, and the energy is mapped on E = −Σ J e·e over pairs of unit vectors, so a positive J favours parallel spins.", "The Curie–Weiss temperature is much rougher than an ordering temperature, and can have the wrong sign where couplings compete.", "A coupling's neighbours are the number of such pairs that an atom of its first site has, on average.", "An element's sites are numbered as they come in the structure.", "The remaining notes are on the crystal's structure and ground state.", "r²SCAN can give a metal moments that are too large, or that the real one lacks, and can choose the wrong order."], "caution": "Some of these results are doubtful; see the notes after them.", "structure": {"cell": {"a": 3.793, "c": 20.041}, "sites": [["Sr", "4e", 0, 0, 0.184], ["La", "2a", 0, 0, 0], ["Al", "4e", 0, 0, 0.4031], ["O", "2b", 0, 0, 0.5], ["O", "4e", 0, 0, 0.3088], ["O", "8g", 0, 0.5, 0.0914]], "relaxed_in": "r²SCAN", "starting_structure": "a calculated one, made by putting other elements into a structure from the Materials Project or the Crystallography Open Database and relaxing it with the learned potential PET-OMat"}, "values": {"curie_temperature_K": 110, "mean_field_temperature_K": 150, "curie_weiss_temperature_K": 150, "model_keeps_the_order": true, "magnon_bandwidth_meV": 798, "spin_wave_stiffness_meV_Å2": 779, "exchange_stiffness_pJ_per_m": 2.1, "mean_spins_with_what_they_induce_μB": {"O1": 0.22, "O2": 0.12, "O3": 0.13}, "chief_couplings": [{"pair": "O1–O3", "distance_Å": 2.64, "neighbours": 8, "J_meV": 5.66}, {"pair": "O1–O3", "distance_Å": 4.62, "neighbours": 16, "J_meV": -0.64}, {"pair": "O3–O3", "distance_Å": 2.68, "neighbours": 4, "J_meV": 1.48}, {"pair": "O3–O3", "distance_Å": 3.67, "neighbours": 1, "J_meV": 1.05}, {"pair": "O3–O3", "distance_Å": 3.79, "neighbours": 2, "J_meV": 1.13}, {"pair": "O3–O3", "distance_Å": 3.79, "neighbours": 2, "J_meV": 0.76}, {"pair": "O3–O3", "distance_Å": 5.27, "neighbours": 2, "J_meV": 2.51}, {"pair": "O3–O3", "distance_Å": 5.27, "neighbours": 2, "J_meV": 0.3}, {"pair": "O2–O3", "distance_Å": 2.76, "neighbours": 4, "J_meV": 4.12}, {"pair": "O2–O2", "distance_Å": 3.57, "neighbours": 4, "J_meV": 0.71}, {"pair": "O1–O1", "distance_Å": 3.79, "neighbours": 4, "J_meV": 2.24}, {"pair": "O1–O2", "distance_Å": 5.39, "neighbours": 8, "J_meV": 2.08}]}, "ground_state": {"method": "r²SCAN", "program": "dft", "energy_above_hull_meV_per_atom": 36, "magnetic_order": "ferromagnetic", "kind_of_order_is_decided_in_this_method": false}, "repeats": [{"of": "the spins' linear response", "report": ["It gave no result. No other code that we have gives this response for a metal."]}], "notes_on_the_results": {"notes": ["No d or f shell in it has a moment of over 0.25 μB, so the model takes the atoms with the largest moments for its spins. Such moments needn't act as rigid spins, so its temperatures may be far off.", "An oxide or a halide without a gap is often a false metal, whose couplings can be far from the real crystal's.", "In this calculation it is a metal.", "All of one atom's couplings add up to: O1 +60.1, O2 +30.0, O3 +34.3 meV. The model fades them out between 12 and 24 Å, and each sum is of the faded ones, though the chief couplings are given whole.", "In the model this order is stable against every small turn, so no spiral, canting or other order lies lower.", "Moments this small change their size as they turn, which the model leaves out, so the temperatures may be wrong by a factor of two or more.", "The magnons are from linear spin-wave theory without anisotropy. The higher magnons would be broadened by the electrons' spin flips. The model holds these small moments at a fixed size, so its magnons may be far off.", "The response is on a k-mesh of 675 points, with a smearing of 0.1 eV.", "A metal's distant couplings converge slowly. In our test on 142 metals of up to 16 atoms, by the force theorem, a k-mesh 1.5 times as fine, with the couplings faded out by 36 Å, changed the mean-field temperature by a median 1%. It changed those stiffnesses and magnon speeds that we would give as values by a median 3%, and one in ten by over 14%, and it reversed the order's stability against small turns in 9 of the metals.", "The remaining notes are on the crystal's structure and ground state.", "The magnetic order is undecided, since the lowest states are too close to rank with confidence.", "The ground state's Fermi level lies about 0.3 eV below a gap of about 4.6 eV, with 1 hole between them for every 12 atoms. The crystal's carriers and moments are those of holes in its anions' p bands. A functional without exact exchange spreads such holes too far, and so can a hybrid on the same symmetric structure. A real crystal would probably trap them, on single anions or in bonds between two, and not be a magnetic metal."]}, "run_times": {"this_property": ["r²SCAN single point (12 atoms, 100 k-points, spin-polarised, light settings): 17 s on 4 vCPUs (Intel Xeon).", "r²SCAN single point with exchange couplings (12 atoms, 675 k-points, spin-polarised): 4.5 min on 8 vCPUs (Intel Xeon).", "UppASD, classical Heisenberg Monte Carlo temperature scan with the model's ground state and spin waves (7 spins and 9,929 couplings per cell, supercells of some thousands of spins): 5.5 min on 4 vCPUs (AMD EPYC).", "Together these used 60 vCPU-minutes."]}}